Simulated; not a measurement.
{"formula": "Bi(HSeO3)(SeO3)", "space_group": "Cc", "property": "point defect", "of": {"defect": "Bi vacancy"}, "method": {"name": "r²SCAN+rVV10 supercell at one k-point, searched from several starting structures in PBEsol, corrected for its size, and set against HSE06's band edges", "program": "VASP 6.6.1, with our DFT code for the band edges and the permittivity, and pydefect 0.10.1 for the correction", "known_error": "This sort of defect wasn't checked systematically, but donors' levels deeper than 0.1 eV were 0.4 eV from measured ones on average, and anion vacancies' 0.6 eV; formation energies were 0.5 eV off for Schottky and Frenkel pairs, nearly all in halides, and a like calculation of neutral oxygen vacancies was 0.8 eV off."}, "notes": ["Charges from +3 to −3 were calculated, in a supercell of 120 atoms whose images lie 10.5 Å apart. There, at one mean-value k-point, away from Γ, VASP relaxed 62 defect structures with PBEsol, and then, with r²SCAN+rVV10, the best at each charge that the defect held. A relaxation stops, often at its first step in the second functional, once it is predicted to gain under 4 meV more in the first or 8 meV in the second, and that gain is counted. One that runs out of steps may have up to 50 meV left. The size correction (after Kumagai and Oba) uses a static permittivity of 7 to 26 by axis.", "Each charge's spin was chosen at a k-point that splits degenerate levels, and in PBEsol unless another came close there, so a higher one may be the true one. Only the nearest neighbours are listed, so longer bonds may be left out.", "The remaining notes are on the crystal's structure and ground state.", "Without spin–orbit coupling, a wide gap in r²SCAN+rVV10 of an oxide of Bi is typically within about 10% of the measured edge of absorption.", "With spin–orbit coupling a gap in r²SCAN+rVV10 is usually too narrow, so it needn't be nearer the real one than the gap without."], "caution": "Some of these results are doubtful; see the notes after them.", "values": {"stable_charges": null, "transition_levels": null, "formation_energy_with_fermi_level_at_valence_band_top_eV": null, "formation_energy_with_fermi_level_in_mid_gap_eV": null}, "structure": {"cell": {"a": 5.585, "b": 6.73, "c": 15.044, "beta": 90.17}, "sites": [["Bi", "4a", 0, 0.2058, 0], ["H", "4a", -0.0855, -0.1336, 0.7089], ["Se", "4a", 0.4789, 0.1176, 0.1334], ["Se", "4a", 0.4879, 0.2472, 0.8471], ["O", "4a", 0.2166, 0.153, 0.4047], ["O", "4a", 0.2423, 0.2562, 0.6289], ["O", "4a", 0.2517, 0.3504, 0.9012], ["O", "4a", 0.2737, 0.2976, 0.1124], ["O", "4a", 0.4689, 0.0258, 0.0249], ["O", "4a", 0.5017, 0.4244, 0.7607]], "relaxed_in": "r²SCAN+rVV10", "starting_structure": "a calculated one from the Materials Project"}, "ground_state": {"method": "r²SCAN+rVV10", "program": "our DFT code", "energy_above_hull_meV_per_atom": 7, "magnetic_order": "none"}, "notes_on_the_results": {"notes": ["The band edges are HSE06's, by our DFT code, 5.0 eV apart. Aligned by the mean electrostatic potential, HSE06's valence-band top lies 0.57 eV below r²SCAN+rVV10's, and its conduction-band bottom 0.42 eV above r²SCAN+rVV10's, whose gap is 4.01 eV with the supercell's settings. These values leave out spin–orbit coupling, which narrows the ground state's gap by 0.36 eV. Unless it is said below, a deep level stays put while those edges move, so its depth changes by that edge's shift.", "The defect's levels aren't settled, since at a charge of +3, +2, 0 and −1 a run didn't finish or didn't settle.", "The study goes on without counting those runs of the defect, so none of the numbers below is settled. As the Fermi level rises through the gap, the defect's charge goes from +2 to +1, then −2, then −3. (+2/+1) lies 0.14 eV above the valence-band top and 4.86 eV below the conduction-band bottom. (+1/−2) isn't settled: it comes out 1.66 eV above the valence-band top and 3.33 eV below the conduction-band bottom, but would move towards the trapped hole's level by as much as that one is too deep, divided by its change of charge. The crossing (+1/−3) doesn't depend on that, and lies 1.77 eV above the valence-band top. (−2/−3) lies 2.09 eV above the valence-band top and 2.90 eV below the conduction-band bottom: its hole traps itself on and around one O (one with 1 Bi and 1 Se neighbours). That comes from the closed shell's own orbital, counted from the band edge, which avoids the self-interaction that spreads such a carrier. This level moves with that edge, so HSE06's shift is no part of its depth. In our tests a carrier that spreads this far over its neighbours came out 0.2 to 0.3 eV too deep in a cell of the usual size.", "At a charge of −3, one O atom nearby moves 1.5 Å away from the site, and then has 1 Se at 1.68 Å, while one other O atom moves 1.1 Å. At a charge of +1, with two unpaired electrons and 98% of the atoms' spin on two O, one O atom nearby moves 2.7 Å, into the empty site, and then has 1 O at 1.22 Å. At a charge of +2, with one unpaired electron and 76% of the atoms' spin on two O, one O atom nearby moves 2.7 Å, into the empty site, and then has 1 O at 1.19 Å, while 2 other O atoms move 1.4 to 2.2 Å towards the site. At a charge of −2 the defect has the trapped hole. 28% of its orbital is on one O, with 27% on one Se and 34% in all on two more O nearby. The first O's bond to Se, of 1.70 Å, shortens by 0.04 Å, and its bond to Bi, of 2.57 Å, lengthens by 0.86 Å. The angle between those two bonds closes from 95° to 80°.", "Formation energy, not settled: 1.78 eV with the Fermi level in mid-gap (2.06 eV at the valence-band top and −5.71 eV at the conduction-band bottom), under the conditions of growth that favour the defect most, with a chemical potential, counted from the element at 0 K, of −2.70 eV for Bi, in equilibrium with O₂ gas at 1000 K and 1 bar, solid Bi₂(SeO₃)₃ from the Materials Project and solid SeO₂ from the Materials Project. Under the conditions that favour it least, it costs 0.15 eV more. Where the energy is below zero, the defect would form until it had moved the Fermi level. These energies put the crystal 7 meV per atom above its competing phases of other formulas, which is within the functional's error, so it is taken as level with them, which narrows the chemical potentials' range or fixes them.", "At a charge of −2 the defect can capture an electron from the conduction-band bottom, which frees 2.90 eV. Its luminescence isn't settled, since its levels aren't, so these numbers are only for information. The atoms then move, by 9.3 amu^½ Å in mass-weighted distance, and give 1.11 eV to phonons, so the emission peaks at 1.80 eV. Of that relaxation, 0.34 eV is the correction for the cell's size, mostly for the ions' polarisation beyond it. The motion and its forces are only those within the cell. By the forces that set off that motion, the phonons' mean energy is 77 meV, and so the Huang–Rhys factor is 14. That makes the band 0.69 eV wide at half its height in the cold, and 0.72 eV at 300 K. The two states' parabolas cross 0.73 eV up, which is the classical barrier to capture without light. Any error in HSE06's gap passes into these energies.", "At a charge of +3, +2, +1, 0 and −1 at least one starting structure didn't settle, or rearranged the whole cell, and is left out. At a charge of −1 or above, the vacancy's holes can bond the anions around it in many ways. So further starting structures brought those anions together, or moved one towards the empty site. The most promising new structures, if any, were also relaxed in r²SCAN+rVV10, and count where it finds them clearly lower. A still lower one isn't ruled out. That near the valence-band top, and at so high a charge, (+2/+1) may not lie in the gap at all, given the error of the correction for the cell's size."]}, "run_times": {"this_property": ["Our DFT code, r²SCAN single point (20 atoms, 32 k-points): 10 s on 4 vCPUs (AMD EPYC).", "Our DFT code, r²SCAN single point (20 atoms, 144 k-points): 14 s on 16 vCPUs (AMD EPYC).", "Our DFT code, r²SCAN single point with band energies, 2 runs (20 atoms): 16 s (98 k-points, bands at 4 k-points) and 17 s (32 k-points, bands at 78 k-points) on 16 vCPUs (AMD EPYC).", "Our DFT code, r²SCAN single point with band energies, 2 runs (20 atoms, 32 k-points): 10 s (bands at 15 k-points) and 13 s (bands at 20 k-points) on 4 vCPUs (AMD EPYC).", "Our DFT code, HSE06 single point with band energies (20 atoms, 30 k-points, bands at 1 k-point): 10 min on 16 vCPUs (AMD EPYC).", "Our DFT code, r²SCAN DFPT Γ-point phonons, permittivity and Born charges with their ground state (20 atoms, 32 k-points, further k-points of its own for the field's response): 74 s on 16 vCPUs (AMD EPYC).", "pydefect, finite-size charge corrections, 76 runs: 2 to 10 s each on 4 vCPUs, summing to 4.3 min.", "Its runs, timed or not, include those on the perfect crystal, and any on an element, but not those behind its hull of competing phases."]}}